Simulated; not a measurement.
{"formula": "CsLiAc2O4", "space_group": "Cmcm", "property": "relaxed structure and formation energy", "method": {"name": "r²SCAN", "program": "dft", "known_error": "On oxides and halides in our tests, it missed measured formation enthalpies by 0.07 eV per atom and volumes by 1% on average."}, "notes": ["A learned potential took the relaxation's first steps, and DFT finished it. No distortion of lower symmetry was looked for, except any that an order of spins or orbitals brings, so the crystal may be unstable against one.", "The values with spin–orbit coupling rest on a further run, with no atom moved. All the others leave it out.", "The hull is built from a list of measured and predicted phases of these elements, in the same method. Most of those were relaxed by a learned potential and then loosely by DFT, which in a few left the potential's cell as it was.", "A label such as O1 counts that element's sites, in the structure's order.", "The formation energy is relative to bcc Cs, bcc Li, fcc Ac and O₂ molecules.", "Our list of phases has no other structure of this formula, so none was compared.", "Actinium has no stable isotope, so this crystal is radioactive.", "The gap in r²SCAN is typically 20 to 30% too narrow, by our tests.", "With spin–orbit coupling a gap in r²SCAN is usually too narrow, so it needn't be nearer the real one than the gap without."], "values": {"formation_energy_eV_per_atom": -2.85, "energy_above_hull_meV_per_atom": 14, "cohesive_energy_eV_per_atom": 5.43, "band_gap_eV": 3.49, "gap_is_direct": false, "least_direct_gap_eV": 3.6, "density_g_per_cm3": 7.04, "volume_Å3_per_atom": 19.41, "magnetic_order": "none", "formation_energy_with_spin_orbit_eV_per_atom": -2.849, "band_gap_with_spin_orbit_eV": 3.28, "least_direct_gap_with_spin_orbit_eV": 3.43, "dimensions_of_bonding": 3, "is_polar": false, "nearest_neighbours_Å": {"Li–O": 1.98, "Ac–O": 2.41, "Cs–O": 3.32}, "neighbours": {"Cs": "8 O (4 at 3.32 and 4 at 3.36 Å) and 2 Li at 3.37 Å [1 more O at 3.76 Å]", "Li": "4 O (2 at 1.98 and 2 at 2.17 Å) [LiO₄, with angles of 100, 125 and 134°]", "Ac": "6 O at 2.41 to 2.68 Å [AcO₆ octahedron, uneven bonds, angles 79 to 101°]", "O1": "4 Ac at 2.68 Å and 2 Cs at 3.36 Å", "O2": "2 Li at 2.17 Å (125° apart), 2 Ac at 2.41 Å and 2 Cs at 3.36 Å", "O3": "1 Li at 1.98 Å, 3 Ac (2 at 2.50 and 1 at 2.53 Å) and 2 Cs at 3.32 Å"}, "shortest_distances_of_other_pairs_Å": {"Li–Ac": 3.15, "Ac–Ac": 3.72, "Cs–Cs": 3.85, "Li–Li": 3.85}, "lowest_mixture_of_other_formulas": [{"formula": "CsAcO2", "space_group": "P6_3/mmc", "share_of_atoms": 0.5, "formation_energy_eV_per_atom": -2.734, "structure_is_by_analogy": true}, {"formula": "Ac2O3", "space_group": "P-3m1", "share_of_atoms": 0.312, "formation_energy_eV_per_atom": -3.6, "structure_is_from": "the Materials Project"}, {"formula": "Li2O", "space_group": "Fm-3m", "share_of_atoms": 0.188, "formation_energy_eV_per_atom": -1.982, "structure_is_from": "the Materials Project"}], "energy_above_that_mixture_meV_per_atom": 14}, "structure": {"cell": {"a": 3.854, "b": 13.02, "c": 12.374}, "sites": [["Cs", "4c", 0, 0.1004, 0.25], ["Li", "4c", 0, 0.813, 0.25], ["Ac", "8f", 0, 0.3677, 0.0567], ["O", "4a", 0, 0, 0], ["O", "4c", 0, 0.3894, 0.25], ["O", "8f", 0, 0.2459, 0.6027]], "relaxed_in": "r²SCAN", "before_relaxation": {"source": "a calculated one from the Alexandria database", "space_group": "Cmcm", "cell": {"a": 3.871, "b": 13.072, "c": 12.485}, "sites": [["Cs", "4c", 0, 0.0992, 0.25], ["Li", "4c", 0, 0.8139, 0.25], ["Ac", "8f", 0, 0.3672, 0.0571], ["O", "4a", 0, 0, 0], ["O", "4c", 0, 0.3895, 0.25], ["O", "8f", 0, 0.2458, 0.6014]]}}, "notes_on_the_results": {"notes": ["Through its 4 O, Li shares edges with 4 Ac, and corners with 2 Li (Li–O–Li 125°) and 2 Ac. Through its 6 O, Ac shares edges with 2 Li and 5 Ac, and corners with 1 Li and 3 Ac (Ac–O–Ac 167 to 180°). That count leaves out Cs.", "No moments survive from a start with parallel spins.", "The band gap is indirect, from the zone-boundary point k = (0.5, 0.5, 0) to the zone-boundary point k = (0, 1, 0). The least direct gap lies at the zone-boundary point k = (0, 1, 0). Here k is in the reciprocal axes of the conventional cell."]}, "run_times": {"relaxation_and_ground_state": ["The learned potential PET-MAD, first guess at the structure, which DFT may not use (16 atoms): 15 s on 4 vCPUs (AMD EPYC).", "r²SCAN single point, 3 runs (16 atoms): from 14 s (24 k-points) to 68 s (40 k-points, spin-polarised) on 4 vCPUs (Intel Xeon), summing to 2.5 min.", "r²SCAN relaxation (16 atoms, 40 k-points, 7 steps): 2.3 min on 4 vCPUs (Intel Xeon).", "r²SCAN single point with band energies (16 atoms, 40 k-points, bands at 50 k-points): 9 s on 16 vCPUs (AMD EPYC).", "r²SCAN single point with band energies (16 atoms, 40 k-points, bands at 9 k-points): 21 s on 4 vCPUs (Intel Xeon).", "r²SCAN+SOC single point with band energies, 2 runs (16 atoms, 24 k-points): 33 s (bands at 8 k-points) and 10 min (with a search for the band edges over many further k-points) on 16 vCPUs.", "Together these used 3.2 vCPU-hours."]}}